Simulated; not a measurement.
{"formula": "Ba2IBrF2", "space_group": "P4mm", "property": "band gap", "method": {"name": "HSE06, without phonons or spin–orbit coupling, but for the values that name the coupling", "program": "dft"}, "notes": ["The change that spin–orbit coupling makes to the gap is from HSE06 made self-consistent with it."], "structure": {"cell": {"a": 4.556, "c": 7.802}, "sites": [["Ba", "1a", 0, 0, 0], ["Ba", "1b", 0.5, 0.5, 0.3538], ["I", "1a", 0, 0, 0.5435], ["Br", "1b", 0.5, 0.5, 0.8537], ["F", "2c", 0.5, 0, 0.1819]], "relaxed_in": "r²SCAN+rVV10", "starting_structure": "a calculated one from the Materials Project"}, "values": {"band_gap_eV": 5.43, "gap_type": "direct", "valence_top_at": "Γ", "conduction_bottom_at": "Γ", "least_direct_gap_eV": 5.43, "band_gap_with_spin_orbit_eV": 5.1, "least_direct_gap_with_spin_orbit_eV": 5.1}, "ground_state": {"method": "r²SCAN+rVV10", "program": "dft", "energy_above_hull_meV_per_atom": 9, "band_gap_eV": 4.8, "band_gap_with_spin_orbit_eV": 4.5, "magnetic_order": "none"}, "notes_on_the_results": {"on_the_method": {"known_error": "In our tests on ten ionic halides to which it gave 4 to 6 eV, HSE06 was 1.1 to 2.6 eV narrower than the measured band gap."}}, "run_times": {"this_property": ["HSE06 single point with band energies (6 atoms, 32 k-points, bands at 1 k-point): 8 s on 16 vCPUs (AMD EPYC).", "HSE06 single point (6 atoms, 32 k-points): 4 s on 16 vCPUs (Intel Xeon 6975P-C).", "HSE06+SOC single point (6 atoms, 32 k-points): 18 s on 16 vCPUs (AMD EPYC 9R45).", "Together these used 8.0 vCPU-minutes."]}}